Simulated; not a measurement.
{"formula": "Sr2VMoO6", "space_group": "Cmmm", "property": "refractive index and optical absorption", "method": {"name": "r²SCAN+U by independent particles, moved to HSE06's gap, without excitons, local fields, phonons or spin–orbit coupling", "program": "our DFT code", "known_error": "We have no test on magnets, and in our tests on 54 other crystals with direct gaps over 1.2 eV, it missed the refractive index measured below the gap by 3% on average."}, "notes": ["In a magnet one shift for all transitions is crude, and those within an ion's own shell, which colour many such crystals, are missing.", "The onsets share the error of HSE06's gap. In our tests on 44 magnetic insulators of 3d metals, HSE06 missed the measured gap, mostly an edge of absorption, by 0.7 eV on average, and was usually too wide.", "Coordinates of k are in the reciprocal axes of the conventional cell.", "The remaining notes are on the crystal's structure and ground state.", "In r²SCAN+U, our DFT code puts Mo₂O₃, of which our lists have no measured sample, 0.2 eV per Mo below a mixture of Mo and MoO₂, with the metal at its fitted energy. VASP, whose U acts on other orbitals, puts it 0.1 eV above. So the energy of a reaction in which trivalent Mo changes its valence is unsure by a few tenths of an eV per Mo, which can bear on the energy above the hull.", "The gap in r²SCAN+U may be too narrow, but a U on Mo or W can also open a gap in a crystal that is really a metal.", "r²SCAN+U can choose the wrong magnetic order, or give one to a crystal that really has none.", "A U can give moments to a compound with one d electron that really has none, as it does the metal SrVO₃, and VO₂, whose ions really pair.", "With a U, an order of the d orbitals can distort a crystal far more than it really does."], "caution": "Some of these results are doubtful; see the notes after them.", "values": {"refractive_index_at_long_wavelengths": 3.02, "electronic_permittivity": 9.23, "refractive_index_at_589_nm": 2.56, "refractive_index_at_589_nm_by_polarisation": {"along a": 1.18, "along b": 3.34, "along c": 3.15}, "birefringence_at_long_wavelengths": 0.854, "birefringence_at_589_nm": 2.153, "abbe_number": null, "onset_of_direct_absorption_at_1_per_μm_eV": 1.13, "onset_above_band_gap_eV": 0.52, "onset_of_direct_absorption_at_10_per_μm_eV": 1.25, "direct_absorption_at_589_nm_per_μm": 25, "efficiency_of_an_ideal_solar_cell_0.5_μm_thick_by_direct_absorption_percent": 13.2}, "structure": {"cell": {"a": 7.825, "b": 7.863, "c": 7.92}, "sites": [["Sr", "8m", 0.25, 0.25, 0.2505], ["V", "2a", 0, 0, 0], ["V", "2d", 0, 0, 0.5], ["Mo", "2b", 0.5, 0, 0], ["Mo", "2c", 0.5, 0, 0.5], ["O", "4g", 0.2371, 0, 0], ["O", "4h", 0.2475, 0, 0.5], ["O", "4i", 0, 0.2484, 0], ["O", "4j", 0, 0.2484, 0.5], ["O", "4k", 0, 0, 0.2566], ["O", "4l", 0, 0.5, 0.2461]], "relaxed_in": "r²SCAN+U (U = 1 eV on V and 2.7 eV on Mo)", "starting_structure": "a calculated one from the Materials Project"}, "ground_state": {"method": "r²SCAN+U", "program": "our DFT code", "energy_above_hull_meV_per_atom": 16, "magnetic_order": "ferrimagnetic", "kind_of_order_is_decided_in_this_method": false}, "notes_on_the_results": {"notes": ["Every transition is moved up by 0.29 eV, which makes the least direct gap 1.02 eV, as in HSE06. The band gap in HSE06 is 0.61 eV, and without a phonon or the flip of a spin nothing is absorbed between the two.", "The transition across r²SCAN+U's least direct gap, at a point near k = (0.8, 0, 0.5), is forbidden or nearly so: its Kane energy 2|p|²/m is under 0.01 eV. The first transition at that point whose mean Kane energy is 1 eV or more lies 1.59 eV higher.", "Some polarisation reaches 1 per μm at 1.11 eV, and at 1.35 eV all of them do, a spread of 0.24 eV. By axis, it is first reached at 1.11 eV along a, 1.13 eV along b and 1.35 eV along c.", "Up to 8 eV, the mean ε₂, smoothed by 0.1 eV, has peaks of 18 at 1.4 eV, 4.7 at 2.2 eV, 3.4 at 4.0 eV and 4.9 at 5.7 eV.", "Light of 589 nm lies above the direct gap, so the index there is the real part of a complex one, which we haven't tested and which can change fast with the wavelength. The mean index doesn't rise from 656 nm to 486, where it is 2.09 and 1.81, so it has no Abbe number.", "The mean indices, the absorption, its onsets and the efficiency are from n and k averaged over the three principal polarisations, whose permittivities are the eigenvalues of the complex tensor. The electronic permittivity is the mean of those eigenvalues in the static limit, and so needn't be the mean index squared. At 589 nm the three polarisations have indices of 1.18, 3.15 and 3.34, and coefficients 4πk/λ of 45, 1.1 and 29 per μm. Where the polarisations differ much, a real film or powder can be far from their mean, depending on its grains' size and orientation. Strong transitions at lower photon energies push at least one polarisation's ε₁ near or below zero there. Local fields and those transitions' lifetimes would move and weaken that resonance, so the values at this wavelength are only rough.", "Sunlight (AM1.5G) offers 61.9 mA/cm² above the band gap of 0.61 eV, of which a film 500 nm thick on a mirror, with no reflection at its front, absorbs 43.3 by direct transitions. With only the radiative loss of a perfect absorber with that gap, a film's efficiency would be 13.2%.", "HSE06 can hold up moments and open a false gap in a compound of a 4d or 5d metal that is really a metal, as many ruthenates and molybdates are.", "The remaining notes are on the crystal's structure and ground state.", "The crystal's structure is within 0.1 Å of space group P4/mmm.", "The crystal's relaxation began in space group P4/mmm with 20 atoms in the primitive cell, and didn't keep that symmetry.", "Another structure of this formula, one built by analogy with a form of Sr₂MnMoO₆, in space group I4/m, lies 8 meV per atom below the crystal.", "The lowest calculated mixture of competing phases rests on the fitted energy of Mo, with which that metal's compounds are usually off by 0.1 eV for each of its atoms, and seldom by over 0.3. Alloys and other metal-rich compounds of Mo are left out in r²SCAN+U, and one of them might lower the mixture.", "The magnetic order is undecided, since the states that were compared may fill their orbitals differently."]}, "run_times": {"this_property": ["Our DFT code, HSE06 single point with band energies, 2 runs (20 atoms, 32 k-points, bands at 3 k-points, spin-polarised): 53 s each on 16 vCPUs (AMD EPYC).", "Our DFT code, PBEsol+U single point, 5 runs (20 atoms, 16 k-points, spin-polarised): 11 to 16 s each on 4 vCPUs (AMD EPYC), summing to 63 s.", "Our DFT code, PBEsol+U search for the lowest filling of the orbitals (20 atoms, 16 k-points, spin-polarised, light settings): 1.9 min on 4 vCPUs (AMD EPYC).", "Our DFT code, r²SCAN+U single point with independent-particle optics (20 atoms, 150 k-points, 75-point k-mesh for the optics, 179 bands, k·p interpolation between the k-points, spin-polarised): 74 s on 16 vCPUs (AMD EPYC).", "Our DFT code, r²SCAN+U single point with independent-particle optics (20 atoms, 150 k-points, 1 k-point for the optics, 66 empty bands, spin-polarised): 47 s on 16 vCPUs (AMD EPYC).", "Together these used 72 vCPU-minutes."]}}